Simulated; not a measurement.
{"formula": "Rb3Ac2NpSe6", "space_group": "C2/m", "property": "a calculation that gave no result", "of": {"calculation": "an absorption spectrum", "settings": {"gap": "HSE06", "wavelength": 589, "thickness": 500}}, "method": {"name": "an absorption spectrum, for the crystal as relaxed in r²SCAN+rVV10", "program": "dft"}, "notes": ["The remaining notes are on the crystal's structure and ground state.", "A partly filled 5f shell has several states in r²SCAN, and a calculation can end in one that is up to 0.1 eV per atom above the lowest, with another gap and another ranking of the magnetic orders.", "The ground state's moments on neptunium are the spins alone, without the orbital moments that spin–orbit coupling brings. The real moments on neptunium, and their order, may be quite different, or they may vanish.", "With moments on an open 5f shell, the gap in r²SCAN+rVV10 was typically one to two thirds of HSE06's in our tests, both without spin–orbit coupling, which may narrow them.", "With spin–orbit coupling a gap in r²SCAN+rVV10 is usually too narrow, so it needn't be nearer the real one than the gap without.", "r²SCAN+rVV10 can choose the wrong magnetic order, or give one to a crystal that really has none."], "caution": "The crystal's structure or ground state is in some doubt; see the notes after the results.", "structure": {"cell": {"a": 7.795, "b": 13.493, "c": 8.321, "beta": 108.16}, "sites": [["Rb", "2a", 0, 0, 0], ["Rb", "4g", 0, 0.3315, 0], ["Ac", "4h", 0, 0.1662, 0.5], ["Np", "2d", 0, 0.5, 0.5], ["Se", "4i", 0.2484, 0, 0.7083], ["Se", "8j", 0.2301, 0.3396, 0.7078]], "relaxed_in": "r²SCAN+rVV10", "starting_structure": "a calculated one from the Alexandria database"}, "ground_state": {"method": "r²SCAN+rVV10", "program": "dft", "energy_above_hull_meV_per_atom": 6, "magnetic_order": "ferromagnetic", "kind_of_order_is_decided_in_this_method": false}, "notes_on_the_results": {"notes": ["The electrons settled in another state when the spectrum was calculated.", "The remaining notes are on the crystal's structure and ground state.", "The magnetic order is undecided, since the lowest states are too close to rank with confidence.", "The gap depends on the order: in r²SCAN+rVV10 and on the same k-points, another state, with opposed spins and no net moment, has a gap that is 0.11 eV wider."]}, "run_times": {"this_calculation": ["r²SCAN+rVV10 single point with independent-particle optics (12 atoms, 96 k-points, 1 k-point for the optics, 57 empty bands, spin-polarised): 16 min on 16 vCPUs (Intel Xeon)."]}}